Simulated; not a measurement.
{"material": "amorphous SiO₂/largely crystalline HfO₂ with an oxide layer of Ho, at 10.9×10¹⁴ cations/cm²", "family": "thinner and thicker dipole layers between amorphous silica and largely crystalline hafnia", "design": {"dopant": "Ho", "codopant": null, "share": 50, "cations": 12}, "added_cations_1e14_per_cm2": {"Ho": 10.88}, "method": "Learned potentials made this structure. NEP89 quenched the two films, and PET-MAD relaxed them, and then, with every mass set to 25 u, melted the middle of the stack at 5000 K, held it at 3200 K for 4.5 ps, cooled it to 1400 K in 9 ps and then to 100 K, and relaxed it. r²SCAN in our DFT code at 500 eV (PAW, Γ point, dipole correction) then relaxed it for up to 12 steps, towards 0.12 eV/Å. Atoms tagged 0 stayed where the potentials put them, and those tagged 2 moved as one body. The undoped stacks' and crystalline oxides' values were calculated beforehand in our DFT code, with the same PAW files. A threshold shift is the vacuum step of a blank, which is the same stack with a layer of HfO₂, less this stack's. The learned potential is poor for open 4f shells, so it melted Y in place of Ho, and only the DFT relaxation tells the two apart. There Ho is trivalent, with its 4f electrons held in the core, so their levels are left out of the gap. The blank's layer has as many cations as this one. What HSE06 adds to the blank is taken from a blank with eight. No cell was tested for whether bonds still join the silica to the hafnia.", "check_against_measurements": "At this dose the method failed its check. With La, Al and Y, mean shifts from the blank were 0.37 V off, where predicting no shift gives 0.29, though the three came out in the measured order. From the stack with no layer, which wasn't the check's zero, they were 0.20 V off. The measured values were interpolated or scaled from other doses, and the other elements and quantities are unchecked at this one. No measured shift was compared for Ho.", "limits": "There is no silicon channel, gate metal or fixed charge, and the layer was put at the interface by hand. The potentials have no explicit long-range electrostatics. PET-MAD's energies favour large dipoles more than r²SCAN's do, so it probably exaggerates differences between layers. The slab's free faces can set its gap. The melt's height is fixed by an assumed volume for each oxide, which the added thickness mostly repeats.", "note": "This is one small glass. Its step scatters from glass to glass by 0.6 to 1.2 V, depending on the layer, so only the mean of many is a prediction. A state's shares are as our DFT code divides it among the atoms, and another division would give other shares.", "caution": "Some of these results are doubtful; see the notes after them.", "zero_of_the_shifts": "The blank only adds HfO₂ to HfO₂, which should shift nothing, yet its vacuum step lies 0.41 ± 0.05 V from that of the stack with no layer, for an unknown cause. So the zero of these shifts is unsure by about that much, and those from the blank were mostly more negative than the measured ones.", "threshold_shift_of_all_cells_V": {"mean": -0.715, "standard_error": 0.075, "cells": 128, "mean_from_the_stack_with_no_layer": -0.305}, "r2SCAN": {"vacuum_step_hafnia_less_silica_eV": -1.033, "slab_gap_eV": 4.156, "highest_filled_state_shares": {"O": 0.95, "Si": 0.03, "Hf": 0.0, "Ho": 0.02}, "lowest_empty_state_shares": {"O": 0.4, "Si": 0.0, "Hf": 0.55, "Ho": 0.05}, "threshold_shift_V": -1.246, "largest_force_left_eV_per_angstrom": 0.091, "dopants": {"Ho": {"effective_coordination_number": 5.01, "oxygen_bond_angstrom": 2.237, "share_of_its_oxygens_on_Si": 0.26, "share_of_its_oxygens_on_Hf": 0.67}}, "Si_O_Si_bridges": 43, "oxygens_on_one_Si": 10, "O_O_bonds": 0}, "structure_from_the_learned_potentials": {"cell_angstrom": [10.5, 10.5, 31.0], "elements": "O O O Si O O Si O O Si Si Si O O Si Si O Si O Si O Si Si Si O O Si O Si O O O Si Si O O Si O O Si O O Si O O O O O O O O O O Si O Si Si O O Si O O O O O O O O Si O O O O Hf Hf O O O O O O O O Hf Hf O O Hf O O O Hf O O O O Hf Hf O O O O Hf O Hf O O O Hf O Hf Hf O O O O O Hf Hf Hf O O O Hf Hf O O Hf O Hf O O O Hf O Hf O O O O Hf O Hf O Ho O Ho O O O O Ho Ho Ho O O O O Ho O O Ho Ho Ho O Ho O Ho O O Ho O O O", "tags": "011011110011110001000010000011011101011110111101000011001110011110001010212112212221211212111111112222111222212212111221122122111222221121122211111111111111111111111111111111", "positions_angstrom": [[9.99, 1.163, 5.661], [6.453, 1.186, 11.295], [9.418, 6.656, 11.763], [6.334, 0.602, 7.451], [10.442, 8.451, 9.589], [7.748, 4.936, 12.958], [9.332, 3.274, 11.492], [0.668, 9.206, 11.862], [8.33, 4.993, 8.154], [7.31, 4.896, 9.418], [10.363, 1.492, 9.494], [4.234, 8.96, 10.016], [7.466, 9.359, 11.09], [0.044, 2.659, 10.587], [10.016, 8.405, 8.042], [2.273, 7.023, 7.271], [2.165, 5.665, 6.373], [6.373, 8.684, 12.082], [5.89, 4.426, 8.738], [10.462, 2.546, 6.451], [2.137, 4.033, 8.443], [7.879, 7.685, 6.228], [3.912, 4.093, 11.904], [8.198, 4.75, 6.537], [9.816, 9.944, 7.541], [5.176, 10.099, 6.899], [4.969, 8.501, 7.121], [7.59, 0.715, 6.433], [4.771, 1.126, 11.431], [7.154, 6.12, 10.466], [8.616, 7.689, 7.666], [4.437, 2.688, 11.193], [0.271, 5.757, 11.876], [1.091, 9.346, 10.318], [2.608, 6.528, 8.796], [8.141, 3.81, 10.435], [9.007, 10.452, 6.216], [1.31, 6.465, 12.906], [3.495, 4.985, 10.619], [7.471, 0.294, 10.332], [1.454, 8.749, 14.311], [3.49, 7.952, 6.677], [7.873, 6.16, 11.962], [6.101, 9.459, 13.466], [8.946, 0.859, 10.037], [2.611, 8.8, 10.091], [8.546, 9.016, 5.464], [10.228, 4.327, 12.372], [6.987, 0.029, 8.816], [0.841, 7.789, 7.321], [8.214, 6.169, 5.694], [1.482, 3.083, 6.09], [3.562, 7.395, 14.263], [1.945, 7.183, 14.204], [6.249, 7.796, 6.383], [5.566, 3.624, 7.339], [2.278, 5.188, 9.605], [7.114, 7.386, 12.746], [1.006, 0.358, 9.724], [2.477, 4.132, 6.858], [10.492, 2.224, 8.033], [8.68, 2.274, 12.594], [4.989, 8.322, 11.313], [4.41, 0.091, 10.203], [5.086, 4.736, 12.803], [5.664, 2.043, 7.651], [4.088, 3.887, 6.71], [4.992, 8.235, 8.71], [0.402, 9.614, 13.392], [6.736, 4.058, 6.29], [0.923, 5.525, 10.42], [9.41, 3.754, 6.107], [3.61, 0.413, 23.522], [7.617, 0.158, 20.747], [2.197, 5.67, 24.007], [10.378, 3.037, 20.881], [2.256, 9.243, 21.904], [8.818, 2.171, 25.486], [8.82, 9.167, 25.487], [2.822, 7.148, 19.402], [1.082, 0.42, 23.721], [6.333, 3.922, 23.722], [0.76, 9.171, 25.533], [3.123, 7.424, 21.348], [10.114, 0.42, 25.114], [6.394, 6.633, 19.137], [9.64, 0.603, 16.906], [2.198, 9.17, 24.007], [3.835, 6.292, 16.995], [8.819, 5.672, 25.489], [7.44, 5.703, 21.81], [0.666, 4.388, 19.46], [2.245, 5.625, 21.897], [0.295, 2.931, 15.081], [2.682, 4.176, 19.646], [3.24, 1.006, 15.704], [2.2, 7.381, 17.51], [8.485, 4.023, 21.11], [8.861, 7.414, 23.529], [3.568, 9.168, 25.48], [8.862, 0.415, 23.53], [0.76, 2.171, 25.534], [9.329, 9.617, 18.147], [7.713, 2.091, 21.632], [5.937, 2.428, 19.329], [6.334, 0.422, 23.721], [3.608, 3.917, 23.523], [1.08, 3.92, 23.719], [4.861, 7.42, 25.108], [0.762, 8.996, 17.989], [7.45, 9.171, 24.014], [2.196, 2.171, 24.006], [7.304, 9.064, 21.896], [6.008, 2.17, 25.535], [9.579, 0.014, 20.094], [0.985, 5.763, 17.972], [0.347, 3.14, 17.969], [4.861, 0.419, 25.107], [10.114, 3.919, 25.113], [0.646, 4.497, 16.317], [2.568, 2.101, 21.894], [1.083, 7.419, 23.72], [6.335, 7.422, 23.723], [3.405, 3.937, 21.48], [4.861, 3.92, 25.108], [6.008, 5.67, 25.536], [7.434, 9.096, 19.315], [4.237, 2.668, 16.555], [4.665, 8.795, 20.915], [7.448, 2.171, 24.013], [3.566, 2.168, 25.477], [3.568, 5.671, 25.478], [0.761, 5.669, 25.533], [10.114, 7.419, 25.113], [7.657, 3.599, 19.274], [6.464, 7.322, 21.012], [3.61, 7.416, 23.522], [7.322, 1.036, 18.636], [4.535, 1.272, 18.096], [8.859, 3.918, 23.53], [7.449, 5.671, 24.015], [6.008, 9.172, 25.535], [3.753, 0.123, 21.329], [5.979, 9.578, 16.058], [4.244, 9.721, 14.657], [9.499, 5.358, 19.947], [5.6, 9.767, 18.119], [9.386, 9.533, 13.986], [5.163, 3.429, 15.052], [2.606, 3.673, 16.191], [6.689, 6.524, 15.776], [7.958, 6.193, 17.605], [2.179, 2.272, 14.119], [0.585, 1.007, 21.256], [5.528, 0.731, 20.566], [8.649, 8.161, 16.961], [2.637, 3.818, 12.829], [4.736, 6.204, 21.184], [4.851, 5.694, 15.022], [5.329, 3.769, 17.879], [4.132, 0.747, 12.883], [2.161, 0.253, 17.72], [4.488, 5.526, 18.921], [6.741, 3.178, 13.475], [7.729, 2.339, 15.361], [9.394, 1.342, 14.498], [3.408, 9.111, 17.277], [7.531, 8.421, 14.994], [2.368, 0.466, 19.9], [9.16, 4.694, 16.656], [8.632, 2.586, 17.385], [1.414, 6.426, 15.553], [0.854, 0.651, 13.575], [5.141, 3.594, 20.715]]}, "structure_after_r2SCAN": {"cell_angstrom": [10.5, 10.5, 31.0], "elements": "O O O Si O O Si O O Si Si Si O O Si Si O Si O Si O Si Si Si O O Si O Si O O O Si Si O O Si O O Si O O Si O O O O O O O O O O Si O Si Si O O Si O O O O O O O O Si O O O O Hf Hf O O O O O O O O Hf Hf O O Hf O O O Hf O O O O Hf Hf O O O O Hf O Hf O O O Hf O Hf Hf O O O O O Hf Hf Hf O O O Hf Hf O O Hf O Hf O O O Hf O Hf O O O O Hf O Hf O Ho O Ho O O O O Ho Ho Ho O O O O Ho O O Ho Ho Ho O Ho O Ho O O Ho O O O", "tags": "011011110011110001000010000011011101011110111101000011001110011110001010212112212221211212111111112222111222212212111221122122111222221121122211111111111111111111111111111111", "positions_angstrom": [[9.99, 1.163, 5.661], [6.454, 1.218, 11.26], [9.387, 6.677, 11.736], [6.334, 0.602, 7.451], [10.439, 8.45, 9.581], [7.769, 4.931, 12.963], [9.383, 3.294, 11.439], [0.728, 9.143, 11.808], [8.33, 4.993, 8.154], [7.31, 4.896, 9.418], [10.387, 1.49, 9.483], [4.24, 8.973, 9.987], [7.494, 9.369, 11.058], [0.101, 2.668, 10.557], [10.016, 8.405, 8.042], [2.273, 7.023, 7.271], [2.165, 5.665, 6.373], [6.387, 8.701, 12.035], [5.89, 4.426, 8.738], [10.462, 2.546, 6.451], [2.137, 4.033, 8.443], [7.879, 7.685, 6.228], [3.935, 4.085, 11.818], [8.198, 4.75, 6.537], [9.816, 9.944, 7.541], [5.176, 10.099, 6.899], [4.969, 8.501, 7.121], [7.59, 0.715, 6.433], [4.76, 1.133, 11.357], [7.146, 6.12, 10.452], [8.616, 7.689, 7.666], [4.371, 2.67, 11.069], [0.248, 5.793, 11.752], [1.114, 9.334, 10.274], [2.608, 6.528, 8.796], [8.159, 3.818, 10.42], [9.007, 10.452, 6.216], [1.398, 6.523, 12.622], [3.417, 5.009, 10.606], [7.489, 0.311, 10.316], [1.527, 8.682, 14.225], [3.49, 7.952, 6.677], [7.854, 6.145, 11.951], [6.163, 9.512, 13.393], [8.963, 0.875, 10.016], [2.627, 8.804, 10.026], [8.546, 9.016, 5.464], [10.258, 4.366, 12.314], [6.987, 0.029, 8.816], [0.841, 7.789, 7.321], [8.214, 6.169, 5.694], [1.482, 3.083, 6.09], [3.668, 7.382, 13.996], [2.061, 7.147, 13.946], [6.249, 7.796, 6.383], [5.566, 3.624, 7.339], [2.226, 5.194, 9.575], [7.07, 7.373, 12.71], [1.024, 0.353, 9.705], [2.477, 4.132, 6.858], [10.492, 2.224, 8.033], [8.735, 2.256, 12.491], [4.993, 8.35, 11.291], [4.429, 0.099, 10.128], [5.205, 4.719, 12.57], [5.664, 2.043, 7.651], [4.088, 3.887, 6.71], [4.992, 8.235, 8.71], [0.461, 9.55, 13.328], [6.736, 4.058, 6.29], [0.799, 5.51, 10.264], [9.41, 3.754, 6.107], [3.702, 0.43, 23.099], [7.773, 0.183, 20.402], [2.289, 5.686, 23.584], [10.494, 3.011, 20.532], [2.356, 9.269, 21.49], [8.91, 2.188, 25.064], [8.912, 9.184, 25.065], [2.916, 7.134, 18.995], [1.174, 0.437, 23.299], [6.425, 3.938, 23.299], [0.852, 9.188, 25.111], [3.187, 7.433, 20.924], [10.206, 0.436, 24.691], [6.469, 6.673, 18.797], [9.719, 0.569, 16.619], [2.29, 9.186, 23.584], [3.915, 6.252, 16.612], [8.911, 5.688, 25.066], [7.525, 5.716, 21.417], [0.822, 4.399, 19.158], [2.295, 5.634, 21.459], [0.329, 2.835, 14.853], [2.865, 4.176, 19.233], [3.324, 0.972, 15.496], [2.264, 7.342, 17.124], [8.619, 4.048, 20.745], [8.954, 7.431, 23.106], [3.66, 9.184, 25.057], [8.954, 0.432, 23.108], [0.852, 2.188, 25.112], [9.444, 9.566, 17.842], [7.802, 2.116, 21.246], [6.074, 2.444, 19.025], [6.426, 0.439, 23.298], [3.701, 3.934, 23.101], [1.173, 3.936, 23.296], [4.954, 7.436, 24.686], [0.886, 8.963, 17.636], [7.542, 9.188, 23.592], [2.288, 2.188, 23.583], [7.377, 9.061, 21.498], [6.1, 2.187, 25.112], [9.73, -0.004, 19.755], [1.06, 5.751, 17.647], [0.418, 3.137, 17.702], [4.953, 0.436, 24.684], [10.206, 3.936, 24.69], [0.71, 4.439, 16.016], [2.709, 2.119, 21.472], [1.175, 7.436, 23.298], [6.427, 7.438, 23.3], [3.57, 3.985, 21.073], [4.954, 3.936, 24.685], [6.1, 5.686, 25.113], [7.581, 9.121, 18.948], [4.311, 2.669, 16.323], [4.736, 8.788, 20.429], [7.54, 2.188, 23.59], [3.659, 2.185, 25.054], [3.661, 5.688, 25.056], [0.854, 5.686, 25.11], [10.206, 7.436, 24.69], [7.781, 3.666, 18.913], [6.516, 7.32, 20.671], [3.703, 7.432, 23.099], [7.474, 1.072, 18.394], [4.679, 1.26, 17.82], [8.951, 3.935, 23.108], [7.541, 5.687, 23.592], [6.1, 9.189, 25.112], [3.848, 0.16, 20.932], [6.101, 9.532, 15.938], [4.326, 9.666, 14.613], [9.675, 5.383, 19.666], [5.669, 9.755, 17.966], [9.438, 9.469, 13.88], [5.226, 3.449, 14.826], [2.627, 3.56, 15.968], [6.785, 6.504, 15.59], [8.07, 6.137, 17.332], [2.242, 2.186, 13.962], [0.732, 1.004, 20.869], [5.652, 0.691, 20.221], [8.821, 8.058, 16.692], [2.737, 3.865, 12.85], [4.782, 6.167, 20.808], [5.013, 5.694, 14.696], [5.433, 3.777, 17.6], [4.129, 0.74, 12.798], [2.23, 0.203, 17.373], [4.598, 5.566, 18.517], [6.797, 3.106, 13.312], [7.752, 2.283, 15.174], [9.429, 1.268, 14.338], [3.506, 9.088, 16.884], [7.604, 8.401, 14.865], [2.458, 0.478, 19.506], [9.233, 4.646, 16.353], [8.753, 2.578, 17.126], [1.516, 6.313, 15.231], [0.902, 0.584, 13.473], [5.324, 3.565, 20.447]]}, "notes_on_the_results": {"known_limit": "Where our DFT code holds a lanthanide's 4f shell in the core, it uses pslibrary's PAW files with an added f projector. That projector was set by agreement with VASP, so a repeat in VASP isn't wholly independent. "}, "run_times": ["melt and quench of 2 cells with the learned potential PET-MAD, 64 runs (174 atoms): 2,765 to 5,926 s each on 4 vCPUs (AMD EPYC, Intel Xeon).", "r²SCAN relaxation in our DFT code, 128 runs (174 atoms): 174 to 1,104 s each on 16 vCPUs (AMD EPYC, Intel Xeon).", "HSE06 single point in our DFT code, 4 runs (174 atoms): 585 to 1,023 s each on 16 vCPUs (AMD EPYC, Intel Xeon)."]}